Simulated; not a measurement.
{"formula": "InGaAs2", "space_group": "P-4m2", "property": "point defect", "of": {"defect": "O on As's site"}, "method": {"name": "HSE06 supercell at one k-point, with the atoms held where r²SCAN+rVV10 left them after a search in PBEsol, and corrected for its size", "program": "VASP 6.6.1, with our DFT code for the band gap and the permittivities, our DFT code for the step to the valence-band top, and pydefect 0.10.1 for the correction", "known_error": "Twenty donors' levels were 0.13 eV from measured ones on average, but the eight deeper than 0.1 eV were 0.3 off and the worst 1.2. Any check of this hybrid's levels against measurement, here or in the notes, used r²SCAN's step from the supercell's highest filled level to the valence-band top. None was repeated with the hybrid's own step, which is used here. That step is calculated in our DFT code, and is taken to be the same in VASP."}, "notes": ["Only the nearest neighbours are listed, so longer bonds may be left out."], "caution": "Some of these results are doubtful; see the notes after them.", "values": {"host_band_gap_eV": 0.7, "stable_charges": [1, -1], "further_charges_may_be_stable": true, "transition_levels": [{"charges": "+1/-1", "above_valence_band_eV": 0.6, "below_conduction_band_eV": 0.1}]}, "structure": {"cell": {"a": 4.136, "c": 5.898}, "sites": [["In", "1a", 0, 0, 0], ["Ga", "1c", 0.5, 0.5, 0.5], ["As", "2g", 0, 0.5, 0.2702]], "relaxed_in": "r²SCAN+rVV10", "starting_structure": "a calculated one from the Materials Project"}, "ground_state": {"method": "r²SCAN+rVV10", "program": "our DFT code", "energy_above_hull_meV_per_atom": 23, "magnetic_order": "none"}, "notes_on_the_results": {"notes": ["Charges from +1 to −3 were calculated, in a supercell of 48 atoms whose images lie 11.0 Å apart. There, at one mean-value k-point, away from Γ, VASP relaxed 17 defect structures with PBEsol, and then, with r²SCAN+rVV10, the best at each charge that the defect held. A relaxation stops, often at its first step in the second functional, once it is predicted to gain under 4 meV more in the first or 8 meV in the second, and that gain is counted. One that runs out of steps may have up to 50 meV left. The size correction (after Kumagai and Oba) uses a static permittivity of 14.7 to 15.3 by axis. Across a direct gap of only 0.37 eV that permittivity may be too large, and so the correction too small.", "VASP then ran HSE06 on three of the defect's structures and on the perfect cell, with the atoms held. Those are the states that were stable in r²SCAN or might become so, and the hybrid hasn't tested any other charge. The valence-band top is the perfect cell's highest level, moved by HSE06's own step from its k-point to the true top, and the gap of 0.7 eV is HSE06's by our DFT code. The step from the perfect cell's highest filled level to the valence-band top is 0.54 eV, by two HSE06 runs in our DFT code on r²SCAN+rVV10's structures: the perfect supercell at its one k-point, and the crystal's own cell on a k-mesh. Having only one k-point shifts that level, usually downwards through the exact exchange, and counting the step from it cancels that error.", "As the Fermi level rises through the gap, the defect's charge goes from +1 to −1. (+1/−1) lies 0.60 eV above the valence-band top and 0.10 eV below the conduction-band bottom. It takes more than one electron at once, but there the charge 0 lies 0.10 eV higher by a hydrogen-like estimate, so near that a negative U isn't shown.", "Counting from the valence-band top, the study from r²SCAN+rVV10's energies, in the same gap, has (+1/−1) at 0.51 eV.", "At a charge of +1, it has 2 Ga at 2.11 to 2.14 Å and 2 In at 2.38 Å, where As had 2 Ga at 2.47 Å and 2 In at 2.61 Å. At a charge of −1, it has 2 Ga at 1.93 Å and 2 In at 2.62 to 2.67 Å, where As had 2 Ga at 2.47 Å and 2 In at 2.61 Å, and lies 0.7 Å off the site.", "The level (+1/−1) lies so near the conduction-band bottom that the charge −1 may not be stable.", "The remaining notes are on the crystal's structure and ground state.", "Another structure of this formula, one from Alexandria in space group I-42d, lies 15 meV per atom below the crystal.", "In r²SCAN+rVV10, a gap as narrow as this crystal's is often half the real one, or less."]}, "run_times": {"this_property": ["Our DFT code, r²SCAN single point, 2 runs (4 atoms): 5 s (96 k-points) and 10 s (392 k-points) on 4 vCPUs (AMD EPYC).", "Our DFT code, r²SCAN single point with band energies, 4 runs (4 atoms): from 6 s (216 k-points, bands at 3 k-points) to 14 s (216 k-points, bands at 138 k-points) on 4 vCPUs (AMD EPYC), summing to 34 s.", "Our DFT code, HSE06 single point with band energies (4 atoms, 245 k-points, bands at 1 k-point): 33 s on 16 vCPUs (AMD EPYC).", "Our DFT code, r²SCAN DFPT Γ-point phonons, permittivity and Born charges with their ground state (4 atoms, 392 k-points, further k-points of its own for the field's response): 38 s on 16 vCPUs (AMD EPYC).", "pydefect, finite-size charge corrections, 20 runs: 2 to 3 s each on 4 vCPUs, summing to 48 s.", "Our DFT code, HSE06 single point of the perfect supercell for the step to the valence-band top (48 atoms, 1 k-point): 18 s on 16 vCPUs (Intel Xeon).", "Our DFT code, HSE06 single point with band edges for the step to the valence-band top (4 atoms, 180 k-points): 35 s on 16 vCPUs (Intel Xeon).", "Its runs, timed or not, include those on the perfect crystal, and the semilocal search for the defect's structures."]}}